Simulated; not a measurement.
{"material": "amorphous Si₆₅Ca₂₅B₁₀ oxide", "family": "silicate glasses and oxynitrides", "design": {"base": "Si", "second": "Ca", "second_percent": 25, "third": "B", "third_percent": 10, "fourth": null, "fourth_percent": 0, "nitrogen": 0}, "nominal_atomic_percent": {"B": 3.7, "Ca": 9.26, "O": 62.96, "Si": 24.07}, "method": "One cell of this glass, which learned potentials quenched from the melt and DFT then relaxed. One cell's values scatter about the glass's. Springs kept the hot anions from pairing. So fast a quench leaves more disorder than a real glass has, and the composition may really crystallise or unmix. VASP then calculated the cells in r²SCAN+rVV10 at one k-point, without spin. A cell counts as relaxed if no force is over 0.15 eV/Å. A learned potential proposes how the ions follow a strain or a field, and directions in which it slides are pinned. That can leave one cell's modulus a fifth too high. The moduli are Voigt's averages, an upper bound. Neighbours are counted within 1.32 times the cation's usual distance to its three nearest anions, and their means are over the cations. The mean bond length averages each kind of bond's median. The formation energy is from the elements' crystals and molecules, whose runs had their own cutoff and k-meshes, with no correction. The electrons' responses are plain r²SCAN's. The spectrum is of independent electrons on a finer mesh, with the empty bands raised by HSE06's shift. Tauc's line is fitted where α is 30,000 to 200,000 per cm, and no gap is given where it ends well below the cells' lowest transitions. The index is at 633 nm, from ε∞ in a finite field, with that spectrum's dispersion.", "check_against_measurements": {"summary": "Against measurements on dense films and bulk glasses of oxides and oxynitrides, this method's mean error, and its root-mean-square error in a change, were: density 1% low and 5% (45 cases); Young's modulus 18% low and 21% (29 cases); index 1% high and 3% (34 cases); dielectric constant κ 3% low and 37% (76 cases); Tauc gap 13% low and 23% (31 cases, and 1 with no value). Over amorphous materials of all sorts, they were 1% high and 2% for 50 bond lengths, and 1% high and 13% for 53 coordination numbers. No formation energy or thermal conductivity was compared.", "properties": {"density": {"bar": "met", "least_change_taken_as_resolved": "12%"}, "Young's modulus": {"bar": "missed, with an error in a change of 21% (23% among films), against a bar of 11% and 64% for predicting no change", "least_change_taken_as_resolved": "26%"}, "refractive index": {"bar": "missed, with an error in a change of 4.1% among films, against a bar of 3.5% and 19% for predicting no change", "least_change_taken_as_resolved": "7%"}, "dielectric constant κ": {"bar": "missed, with an error in a change of 37% (45% among films), against a bar of 15% and 90% for predicting no change", "least_change_taken_as_resolved": "57%"}, "Tauc gap": {"bar": "missed, with an error in a change of 23%, against a bar of 9% and 39% for predicting no change", "least_change_taken_as_resolved": "26%"}, "mean bond length": {"bar": "missed, with an error in a change of 2.7% among films, against a bar of 2% and 22% for predicting no change", "least_change_taken_as_resolved": "4%"}, "mean coordination number": {"bar": "missed, with an error in a change of 13% (15% among films), against a bar of 10% and 69% for predicting no change", "least_change_taken_as_resolved": "17%"}}}, "atoms_in_the_cell": {"B": 2, "Ca": 10, "O": 63, "Si": 25}, "density_g_per_cm3": 2.627, "youngs_modulus_gpa": 70.753, "mean_coordination": 4.622, "mean_bond_length_angstrom": 1.909, "formation_energy_ev_per_atom": -3.058, "bulk_modulus_gpa": 47.362, "shear_modulus_gpa": 28.278, "failures": [], "structure_from_the_learned_potential": {"cubic_cell_side_angstrom": 11.083, "positions_angstrom": {"B": [[3.573, 7.674, 7.6], [7.974, 8.001, 9.791]], "Ca": [[0.986, 9.776, 6.974], [1.625, 7.767, 9.534], [7.464, 0.943, 1.495], [5.594, 6.319, 9.089], [8.762, 6.34, 1.21], [2.927, 10.743, 10.008], [6.127, 1.783, 9.303], [1.022, 2.576, 5.546], [10.709, 3.342, 2.498], [0.848, 6.416, 5.985]], "O": [[9.699, 1.621, 4.144], [0.857, 4.318, 7.203], [9.274, 5.91, 6.456], [5.393, 9.426, 0.522], [3.858, 7.802, 8.9], [2.588, 0.246, 7.795], [7.222, 1.469, 5.132], [9.241, 2.38, 0.905], [1.183, 3.681, 0.656], [0.341, 0.377, 5.645], [3.162, 5.044, 8.239], [5.278, 0.158, 4.544], [7.295, 11.071, 10.58], [6.718, 6.901, 2.235], [4.646, 6.889, 0.434], [10.132, 8.243, 1.981], [5.054, 1.021, 6.922], [7.607, 8.324, 4.268], [10.227, 3.882, 10.054], [6.91, 5.778, 10.993], [3.176, 9.488, 4.648], [5.025, 10.819, 9.429], [5.94, 2.362, 0.582], [8.239, 10.066, 1.972], [1.556, 8.237, 2.879], [1.936, 2.983, 9.375], [2.472, 1.476, 0.61], [3.939, 2.676, 2.403], [2.323, 7.882, 7.108], [2.791, 8.823, 0.158], [9.413, 1.923, 6.741], [10.954, 10.303, 3.3], [8.393, 3.747, 5.133], [6.797, 8.632, 9.514], [9.702, 10.898, 8.462], [2.957, 0.955, 5.293], [1.119, 5.451, 9.754], [10.186, 10.201, 0.095], [5.37, 4.716, 1.841], [10.684, 5.498, 1.061], [3.212, 2.76, 7.028], [10.915, 1.323, 10.152], [8.582, 2.081, 9.285], [4.143, 4.79, 5.817], [1.422, 2.213, 3.122], [3.209, 0.201, 2.784], [10.752, 4.67, 4.533], [7.291, 0.713, 7.528], [4.127, 8.334, 2.486], [10.871, 7.517, 7.81], [8.66, 8.197, 10.982], [4.637, 7.167, 6.787], [9.046, 10.393, 5.129], [10.866, 8.006, 4.721], [6.647, 9.922, 6.064], [5.893, 6.33, 4.663], [8.448, 5.917, 3.842], [3.776, 3.694, 11.077], [3.228, 6.867, 4.493], [8.438, 7.037, 8.889], [8.576, 8.394, 6.744], [0.871, 9.962, 9.314], [5.494, 3.953, 8.113]], "Si": [[6.138, 10.027, 10.261], [2.676, 1.652, 2.311], [7.99, 9.247, 5.534], [9.343, 7.211, 7.498], [10.698, 10.823, 9.787], [7.121, 6.889, 3.81], [3.732, 10.991, 4.296], [4.147, 4.085, 7.302], [1.688, 4.4, 8.541], [5.875, 6.049, 1.087], [9.235, 9.321, 1.048], [4.473, 6.319, 5.41], [4.848, 3.312, 1.208], [6.261, 0.42, 5.981], [10.342, 0.074, 4.53], [0.019, 8.649, 3.284], [9.282, 5.099, 5.032], [2.365, 2.927, 10.927], [9.699, 2.392, 10.457], [2.988, 8.246, 3.607], [3.456, 1.147, 6.849], [0.205, 4.733, 10.922], [8.762, 1.067, 7.989], [8.635, 2.177, 5.324], [4.156, 8.426, 0.85]]}}, "structure_relaxed_by_dft": {"cubic_cell_side_angstrom": 11.046, "positions_angstrom": {"B": [[3.549, 7.677, 7.539], [7.9, 7.989, 9.753]], "Ca": [[0.921, 9.735, 6.936], [1.616, 7.737, 9.479], [7.506, 0.961, 1.551], [5.528, 6.31, 9.055], [8.736, 6.267, 1.168], [2.885, 10.708, 9.961], [6.122, 1.856, 9.335], [1.032, 2.564, 5.535], [10.714, 3.361, 2.5], [0.833, 6.386, 5.953]], "O": [[9.643, 1.626, 4.097], [0.902, 4.319, 7.164], [9.167, 5.891, 6.413], [5.358, 9.416, 0.535], [3.845, 7.838, 8.839], [2.525, 0.227, 7.76], [7.167, 1.444, 5.11], [9.253, 2.413, 0.92], [1.252, 3.694, 0.67], [0.338, 0.384, 5.598], [3.225, 5.012, 8.206], [5.26, 0.058, 4.568], [7.291, 0.019, 10.577], [6.707, 6.927, 2.18], [4.618, 6.883, 0.392], [10.053, 8.192, 1.986], [5.013, 0.971, 6.921], [7.6, 8.283, 4.294], [10.252, 3.893, 10.026], [6.867, 5.735, 10.932], [3.112, 9.419, 4.628], [4.993, 10.887, 9.461], [6.018, 2.399, 0.671], [8.162, 10.006, 1.996], [1.516, 8.166, 2.845], [1.962, 2.964, 9.339], [2.472, 1.455, 0.613], [3.922, 2.67, 2.405], [2.291, 7.86, 7.058], [2.753, 8.806, 0.158], [9.373, 1.933, 6.701], [10.911, 10.274, 3.245], [8.314, 3.734, 5.086], [6.736, 8.65, 9.492], [9.654, 10.882, 8.438], [2.946, 0.937, 5.265], [1.198, 5.433, 9.722], [10.11, 10.175, 0.115], [5.314, 4.75, 1.86], [10.704, 5.521, 1.061], [3.205, 2.735, 7.002], [10.9, 1.317, 10.13], [8.575, 2.116, 9.264], [4.174, 4.732, 5.77], [1.414, 2.174, 3.122], [3.228, 0.175, 2.769], [10.699, 4.652, 4.527], [7.245, 0.756, 7.527], [4.096, 8.271, 2.477], [10.835, 7.379, 7.84], [8.6, 8.153, 10.942], [4.604, 7.129, 6.732], [9.003, 10.387, 5.082], [10.822, 8.017, 4.729], [6.657, 9.864, 6.126], [5.853, 6.313, 4.581], [8.412, 5.886, 3.774], [3.845, 3.623, 11.008], [3.177, 6.792, 4.465], [8.336, 7.015, 8.843], [8.667, 8.42, 6.744], [0.831, 9.896, 9.286], [5.536, 3.896, 8.062]], "Si": [[6.107, 10.048, 10.254], [2.674, 1.623, 2.309], [7.995, 9.22, 5.543], [9.299, 7.155, 7.492], [10.639, 10.78, 9.769], [7.099, 6.884, 3.76], [3.712, 10.907, 4.29], [4.184, 4.033, 7.254], [1.739, 4.383, 8.502], [5.843, 6.052, 1.067], [9.157, 9.273, 1.054], [4.453, 6.269, 5.36], [4.866, 3.312, 1.244], [6.235, 0.389, 5.997], [10.303, 0.089, 4.477], [11.04, 8.615, 3.265], [9.215, 5.08, 4.993], [2.405, 2.906, 10.887], [9.703, 2.409, 10.43], [2.942, 8.176, 3.584], [3.427, 1.117, 6.828], [0.274, 4.743, 10.896], [8.725, 1.097, 7.968], [8.576, 2.166, 5.286], [4.124, 8.41, 0.844]]}}, "run_times": ["melt and quench on the learned potential PET-MAD-S 1.6 (with VASP's single points, to correct its pressure), 6 runs (100 to 102 atoms): 5,929 to 8,418 s each on 4 vCPUs (AMD EPYC).", "r²SCAN+rVV10 relaxation in VASP, 6 runs (100 to 102 atoms): 307 to 2,254 s each on 16 vCPUs (AMD EPYC, Intel Xeon).", "r²SCAN response to a field in VASP, 4 runs (100 to 102 atoms): 1,125 to 2,593 s each on 16 vCPUs (AMD EPYC, Intel Xeon).", "r²SCAN response to a field in VASP (again, by damped steps, as the Born charges had missed their sum rule), 2 runs (100 atoms): 2,444 to 2,653 s each on 16 vCPUs (AMD EPYC).", "r²SCAN+rVV10 force constants in VASP, 4 runs (100 to 102 atoms): 588 to 1,382 s each on 16 vCPUs (AMD EPYC).", "r²SCAN+rVV10 elastic constants in VASP, 5 runs (100 to 102 atoms): 742 to 1,072 s each on 16 vCPUs (AMD EPYC, Intel Xeon).", "HSE06 levels in VASP, 4 runs (100 to 102 atoms): 146 to 298 s each on 16 vCPUs (AMD EPYC, Intel Xeon).", "r²SCAN optical spectrum in VASP, 4 runs (100 to 102 atoms): 557 to 752 s each on 16 vCPUs (AMD EPYC, Intel Xeon).", "r²SCAN+rVV10 elastic constants in VASP, with no result: 736 s on 16 vCPUs (Intel Xeon)."]}